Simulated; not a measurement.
{"formula": "Y2CuAu3Al4", "space_group": "P-4m2", "property": "orbital make-up of the electronic states", "method": {"name": "r²SCAN, with Löwdin's projections of the states", "program": "our DFT code", "known_error": "In our tests on 61 crystals, our DFT code and VASP agreed within 0.05 eV on a centre and 1 point on a share nine times in ten, but another choice of orbitals often changes a share by 10 to 60% of itself, and typically moves a centre by 0.1 eV, or by 0.3 for an early metal's d and 0.7 for a metal's p."}, "notes": ["Our DFT code projects the states on free atoms' orbitals, made orthogonal by Löwdin's method, and our own script averages over energy, so counts and shares are approximate.", "A shell's centre is the mean energy of the middle 80% of its filled states, over all its element's atoms, and its marks are the means around their 10% and 90% points. Its count includes its share of the bonds, so a formally empty shell has one too.", "Energies are from the Fermi level, and states are counted down to −12 eV, or −17 for Y 4d and Al 3p. A shell may have gaps between its marks, so its centre is a mean and needn't be a level. Weight in a distant band can pull a mark far out, and the centre too.", "Densities of states are of both spins, and are converged to about 5%, except beside narrow peaks and in dips. Those at the Fermi level are averaged over about 0.1 eV, so beside a steep edge they take in its tail.", "The rest of the states lies in shells that aren't named, such as most elements' outer s, or in no orbital, as between the atoms. Most metals' empty p shells aren't projected on, so their neighbours' counts and shares take in part of that weight.", "The d shell of Y is wide enough to take in part of the neighbours' states, so its weight in the filled states and at the Fermi level can be too high.", "These states are calculated without spin–orbit coupling, which would split Au 5d."], "structure": {"cell": {"a": 4.247, "c": 10.487}, "sites": [["Y", "2g", 0, 0.5, 0.2436], ["Cu", "1a", 0, 0, 0], ["Au", "1b", 0.5, 0.5, 0], ["Au", "2g", 0, 0.5, 0.6375], ["Al", "1c", 0.5, 0.5, 0.5], ["Al", "1d", 0, 0, 0.5], ["Al", "2g", 0, 0.5, 0.8735]], "relaxed_in": "r²SCAN", "starting_structure": "a calculated one from the Alexandria database"}, "values": {"filled_shells": {"Y 4d": {"electrons_per_atom": 2.1, "centre_eV": -2.24, "lower_mark_eV": -6.6, "upper_mark_eV": -0.2}, "Cu 3d": {"electrons_per_atom": 9.7, "centre_eV": -3.26, "lower_mark_eV": -3.9, "upper_mark_eV": -2.5}, "Au 5d": {"electrons_per_atom": 9.5, "centre_eV": -5.76, "lower_mark_eV": -6.7, "upper_mark_eV": -4.5}, "Al 3p": {"electrons_per_atom": 2.5, "centre_eV": -3.22, "lower_mark_eV": -7.1, "upper_mark_eV": -0.5}}, "states_at_the_fermi_level_per_eV_per_atom": 0.41, "mean_states_per_eV_per_atom_in_ranges_from_the_fermi_level": {"−1.5 to 0 eV": 0.5, "−0.3 to 0 eV": 0.44, "0 to 0.3 eV": 0.41, "0 to 1.5 eV": 0.33}, "shares_at_the_fermi_level_percent": {"Y 4d": 40, "Al 3p": 37, "Au 5d": 6, "Cu 3d": 3, "the rest": 14}, "states_at_the_fermi_level_per_eV_per_atom_of_its_element": {"Y 4d": 0.81, "Cu 3d": 0.11, "Au 5d": 0.088, "Al 3p": 0.38}}, "ground_state": {"method": "r²SCAN", "program": "our DFT code", "energy_above_hull_meV_per_atom": 10, "magnetic_order": "none"}, "notes_on_the_results": {"notes": ["Within 1.5 eV of the Fermi level the density of states, per eV and atom and averaged over about 0.1 eV, is highest (0.63) at −0.75 eV. It stays above half of that from −2.23 to +0.58 eV, which reaches beyond those 1.5 eV. Within 1.5 eV of the Fermi level it is lowest (0.23) at +1.45 eV."]}, "run_times": {"this_property": ["Our DFT code, r²SCAN single point with density of states (10 atoms, 324 k-points, 1,792-point k-mesh for the density of states): 27 s on 16 vCPUs (AMD EPYC)."]}}